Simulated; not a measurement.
{"formula": "Ba2InTiTe5", "space_group": "Cmc2_1", "property": "refractive index and optical absorption", "method": {"name": "r²SCAN+rVV10 by independent particles, moved to HSE06's gap, without excitons, local fields, phonons or spin–orbit coupling", "program": "dft", "known_error": "We have no test on magnets, and in our tests on 54 other crystals with direct gaps over 1.2 eV, it missed the refractive index measured below the gap by 3% on average."}, "notes": ["In a magnet one shift for all transitions is crude, and those within an ion's own shell, which colour many such crystals, are missing. If p, d or f levels of Te form a band edge, spin–orbit coupling mixes them, which can brighten a weak or forbidden transition, though not one that parity forbids.", "HSE06 can hold up moments and open a false gap in a compound that is really a metal, as many with one d electron or a mixed valence are.", "The onsets share the error of HSE06's gap. In our tests on 44 magnetic insulators of 3d metals, HSE06 missed the measured gap, mostly an edge of absorption, by 0.7 eV on average, and was usually too wide.", "The remaining notes are on the crystal's structure and ground state.", "Without a U, the gap in r²SCAN+rVV10 of a compound with moments on an open d shell can be several times too narrow.", "r²SCAN+rVV10 can choose the wrong magnetic order, or give one to a crystal that really has none."], "caution": "Some of these results are doubtful; see the notes after them.", "structure": {"cell": {"a": 4.477, "b": 19.863, "c": 13.981}, "sites": [["Ba", "4a", 0, 0.1221, 0], ["Ba", "4a", 0, 0.1357, 0.3817], ["In", "4a", 0, 0.443, 0.253], ["Ti", "4a", 0, 0.2125, 0.6702], ["Te", "4a", 0, 0.0557, 0.6341], ["Te", "4a", 0, 0.2921, 0.0429], ["Te", "4a", 0, 0.3059, 0.3126], ["Te", "4a", 0, 0.3494, 0.6875], ["Te", "4a", 0, 0.4949, 0.9262]], "relaxed_in": "r²SCAN+rVV10", "starting_structure": "a calculated one from the Alexandria database"}, "values": {"refractive_index_at_long_wavelengths": 2.86, "electronic_permittivity": 8.17, "refractive_index_at_589_nm": 3.59, "refractive_index_at_589_nm_by_polarisation": {"along a": 3.92, "along b": 3.36, "along c": 3.5}, "birefringence_at_long_wavelengths": 0.113, "birefringence_at_589_nm": 0.565, "abbe_number": null, "onset_of_direct_absorption_at_1_per_μm_eV": 1.43, "onset_above_band_gap_eV": 0.01, "onset_of_direct_absorption_at_10_per_μm_eV": 2.1, "direct_absorption_at_589_nm_per_μm": 11, "efficiency_of_an_ideal_solar_cell_0.5_μm_thick_by_direct_absorption_percent": 30.5}, "ground_state": {"method": "r²SCAN+rVV10", "program": "dft", "energy_above_hull_meV_per_atom": 38, "magnetic_order": "antiferromagnetic", "kind_of_order_is_decided_in_this_method": false}, "notes_on_the_results": {"notes": ["Every transition is moved up by 0.64 eV, which makes the least direct gap 1.42 eV, as in HSE06. That is also its band gap.", "The transition across r²SCAN+rVV10's least direct gap is forbidden or nearly so: its Kane energy 2|p|²/m is under 0.01 eV. The first transition at that point whose mean Kane energy is 1 eV or more lies 2.33 eV higher.", "The polarisations' onsets lie close together: their spread, from where one reaches 1 per μm to where all do, is 0.02 eV.", "Up to 8 eV, the mean ε₂, smoothed by 0.1 eV, has peaks of 8.4 at 3.9 eV and 10 at 5.6 eV.", "Light of 589 nm lies above the direct gap, so the index there is the real part of a complex one, which we haven't tested and which can change fast with the wavelength. The mean index rises by 0.0422 from 656 to 486 nm, for an Abbe number of 61.3, which doesn't count, since the crystal absorbs at or near those wavelengths.", "Sunlight (AM1.5G) offers 32.2 mA/cm² above the band gap of 1.42 eV, of which a film 500 nm thick on a mirror, with no reflection at its front, absorbs 29.7. With only the radiative loss of a perfect absorber with that gap, a film's efficiency would be 30.5%.", "The remaining notes are on the crystal's structure and ground state.", "The magnetic order is undecided, since the lowest states are too close to rank with confidence."]}, "run_times": {"this_property": ["HSE06 single point with band energies (36 atoms, 4 k-points, bands at 10 k-points, spin-polarised): 4.0 min on 32 vCPUs (AMD EPYC).", "r²SCAN+rVV10 single point with independent-particle optics (36 atoms, 40 k-points, 521 bands, k·p interpolation between the k-points, spin-polarised): 11 min on 16 vCPUs (AMD EPYC).", "r²SCAN+rVV10 single point with independent-particle optics (36 atoms, 40 k-points, 1 k-point for the optics, 119 empty bands, spin-polarised): 8.9 min on 16 vCPUs (AMD EPYC).", "Together these used 7.5 vCPU-hours."]}}